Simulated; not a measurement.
{"formula": "Pd3Pt6Ag", "space_group": "P-3m1", "property": "orbital make-up of the electronic states", "method": {"name": "r²SCAN, with Löwdin's projections of the states", "program": "our DFT code", "known_error": "In our tests on 61 crystals, our DFT code and VASP agreed within 0.05 eV on a centre and 1 point on a share nine times in ten, but another choice of orbitals often changes a share by 10 to 60% of itself, and typically moves a centre by 0.1 eV, or by 0.3 for an early metal's d and 0.7 for a metal's p."}, "notes": ["Our DFT code projects the states on free atoms' orbitals, made orthogonal by Löwdin's method, and our own script averages over energy, so counts and shares are approximate.", "A shell's centre is the mean energy of the middle 80% of its filled states, over all its element's atoms, and its marks are the means around their 10% and 90% points. Its count includes its share of the bonds, so a formally empty shell has one too.", "Energies are from the Fermi level, and states are counted down to −12 eV. A shell may have gaps between its marks, so its centre is a mean and needn't be a level. Weight in a distant band can pull a mark far out, and the centre too.", "Densities of states are of both spins, and are converged to about 5%, except beside narrow peaks and in dips. Those at the Fermi level are averaged over about 0.1 eV, so beside a steep edge they take in its tail.", "The rest of the states lies in shells that aren't named, such as most elements' outer s, or in no orbital, as between the atoms. Most metals' empty p shells aren't projected on, so their neighbours' counts and shares take in part of that weight.", "These states are calculated without spin–orbit coupling, which would split Pt 5d."], "caution": "The crystal's structure or ground state is in some doubt; see the notes after the results.", "structure": {"cell": {"a": 2.767, "c": 23.122}, "sites": [["Pd", "1a", 0, 0, 0], ["Pd", "2c", 0, 0, 0.2962], ["Pt", "2d", "1/3", "2/3", 0.098], ["Pt", "2d", "1/3", "2/3", 0.3962], ["Pt", "2d", "1/3", "2/3", 0.8021], ["Ag", "1b", 0, 0, 0.5]], "relaxed_in": "r²SCAN", "starting_structure": "a calculated one from the Alexandria database"}, "values": {"filled_shells": {"Pd 4d": {"electrons_per_atom": 9.2, "centre_eV": -2.65, "lower_mark_eV": -5.0, "upper_mark_eV": -0.5}, "Pt 5d": {"electrons_per_atom": 8.9, "centre_eV": -3.22, "lower_mark_eV": -5.8, "upper_mark_eV": -0.6}, "Ag 4d": {"electrons_per_atom": 9.8, "centre_eV": -4.46, "lower_mark_eV": -6.1, "upper_mark_eV": -2.4}}, "states_at_the_fermi_level_per_eV_per_atom": 1.46, "mean_states_per_eV_per_atom_in_ranges_from_the_fermi_level": {"−1.5 to 0 eV": 1.41, "−0.3 to 0 eV": 1.57, "0 to 0.3 eV": 1.11, "0 to 1.5 eV": 0.49}, "shares_at_the_fermi_level_percent": {"Pt 5d": 61, "Pd 4d": 34, "Ag 4d": 1, "the rest": 5}, "states_at_the_fermi_level_per_eV_per_atom_of_its_element": {"Pd 4d": 1.64, "Pt 5d": 1.48, "Ag 4d": 0.091}}, "ground_state": {"method": "r²SCAN", "program": "our DFT code", "energy_above_hull_meV_per_atom": 17, "magnetic_order": "ferromagnetic", "kind_of_order_is_decided_in_this_method": false}, "notes_on_the_results": {"notes": ["Within 1.5 eV of the Fermi level the density of states, per eV and atom and averaged over about 0.1 eV, is highest (1.66) at −0.25 eV. Within 1.5 eV of the Fermi level it is lowest (0.26) at +1.15 eV.", "The remaining notes are on the crystal's structure and ground state.", "The magnetic order is undecided, since the lowest states are too close to rank with confidence. DFT often gives a metal weak moments that the real one lacks, so this one's may not be real.", "The moments vanish in a run with spin–orbit coupling, so the magnetic order that is given may exist only without it."]}, "run_times": {"this_property": ["Our DFT code, r²SCAN single point with density of states, 2 runs (10 atoms, 2,187-point k-mesh for the density of states, spin-polarised): 65 s (675 k-points) and 2.0 min (1,452 k-points) on 16 vCPUs (Intel Xeon)."]}}